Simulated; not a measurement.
{"formula": "Cs2SrCuCl6", "space_group": "I4/mmm", "property": "magnetic ground state among collinear orders", "method": {"name": "r²SCAN+rVV10", "program": "dft", "known_error": "On insulators without a U in our tests, it told rightly whether a magnet has a net moment or is an antiferromagnet in 124 of 135, missed measured ordered moments by 0.4 μB on average, and gave an order to 9 of 22 that really have none. Its competing phases and elements may have used any of our builds. Put on one zero, their energies agreed within 0.13 meV per atom in nine of ten, but about one magnetic run in fifty ended in another state."}, "notes": ["The moments are spins alone, and a site's is that within a sphere whose radius is about 0.4 of its atom's shortest bond.", "A label such as Cl2 counts that element's sites, in the structure's order.", "Without a U, the gap in r²SCAN+rVV10 of a compound with moments on an open d shell can be several times too narrow."], "caution": "Some of these results are doubtful; see the notes after them.", "structure": {"cell": {"a": 7.265, "c": 11.103}, "sites": [["Cs", "4d", 0, 0.5, 0.25], ["Sr", "2a", 0, 0, 0], ["Cu", "2b", 0, 0, 0.5], ["Cl", "4e", 0, 0, 0.2516], ["Cl", "8h", 0.2755, 0.2755, 0]], "relaxed_in": "r²SCAN+rVV10", "starting_structure": "a calculated one from the Alexandria database"}, "values": {"magnetic_order": "antiferromagnetic", "kind_of_order_is_decided_in_this_method": true, "net_moment_μB_per_formula_unit": 0.0, "site_moments_μB": {"Cu": [0.61, -0.61], "Cl2": [0.07, -0.07]}, "list_of_orders": [{"order": "the ground state's order (spins opposed in half of the Cu–Cu pairs at 7.27 Å and half at 7.56 Å)", "energy_meV_per_magnetic_atom": -4.5}, {"order": "spins opposed in all of the Cu–Cu pairs at 7.27 Å and half at 7.56 Å", "energy_meV_per_magnetic_atom": -0.6}, {"order": "parallel spins", "energy_meV_per_magnetic_atom": 0}, {"order": "spins opposed in none of the Cu–Cu pairs at 7.27 Å and all at 7.56 Å", "energy_meV_per_magnetic_atom": 0.2}]}, "ground_state": {"method": "r²SCAN+rVV10", "program": "dft", "energy_above_hull_meV_per_atom": 40}, "notes_on_the_results": {"notes": ["By their coarse meshes of k-points, the list's energies can be several meV off.", "Spins are opposed in half of the Cu–Cu pairs at 7.27 Å and in half at 7.56 Å. The spins form alternating (101) layers, 6.1 Å apart. With its spins parallel, the net moment is 1.00 μB per formula unit, which counts the spin outside the spheres too.", "This is the lowest state found from five collinear starts. The list's distances and energies, per Cu, are from rougher runs with fewer k-points, on the structure relaxed from parallel spins. With the full k-points, and relaxed only where that promised a gain, this state lies 4.5 meV per Cu below parallel spins. Relaxing this order promised next to no gain, so its structure is the one to which the parallel start relaxed. The list leaves out the state without moments, which lies at +355."]}}